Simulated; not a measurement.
{"formula": "YMg11Pd", "space_group": "C2/m", "property": "relaxed structure and formation energy", "method": {"name": "r²SCAN", "program": "dft", "known_error": "On alloys and other crystals with few anions or none in our tests, it missed measured formation enthalpies by 0.05 eV per atom and volumes by 1.5% on average. Its competing phases and elements may have used any of our builds. Put on one zero, their energies agreed within 0.13 meV per atom in nine of ten, but about one magnetic run in fifty ended in another state."}, "notes": ["A learned potential took the relaxation's first steps, and DFT finished it. No distortion of lower symmetry was looked for, except any that an order of spins or orbitals brings, so the crystal may be unstable against one.", "The hull is built from a list of measured and predicted phases of these elements, in the same method. Most of those were relaxed by a learned potential and then loosely by DFT, which in a few left the potential's cell as it was.", "In our tests the cohesive energies of 22 transition metals missed by 0.4 eV per atom on average, and a compound carries its elements' errors in proportion.", "The states at the Fermi level are averaged over about 0.1 eV.", "A label such as Mg1 counts that element's sites, in the structure's order.", "The formation energy is relative to hcp Y (ferromagnetic in r²SCAN, unlike the real metal; the moments lower that metal by about 40 meV per Y atom), hcp Mg and fcc Pd (ferromagnetic in r²SCAN, unlike the real metal; the moments lower that metal by about 10 meV per Pd atom).", "Our list of phases has no other structure of this formula, so none was compared."], "values": {"formation_energy_eV_per_atom": -0.15, "energy_above_hull_meV_per_atom": 20, "cohesive_energy_eV_per_atom": 2.23, "band_gap_eV": 0.0, "states_at_fermi_level_per_eV_per_atom": 0.51, "unenhanced_sommerfeld_coefficient_mJ_per_K2_per_mol_of_atoms": 1.19, "density_g_per_cm3": 2.67, "volume_Å3_per_atom": 22.17, "magnetic_order": "none", "dimensions_of_bonding": 3, "is_polar": false, "nearest_neighbours_Å": {"Mg–Pd": 2.8, "Mg–Mg": 2.84, "Y–Mg": 3.51}, "neighbours": {"Y": "18 Mg at 3.51 to 3.84 Å and 2 Pd at 3.85 Å", "Mg1": "2 Pd at 2.84 Å, 8 Mg (4 at 2.91 and 4 at 2.99 Å) and 2 Y at 3.80 Å [icosahedron]", "Mg2": "10 Mg at 2.84 to 3.19 Å and 2 Y at 3.84 Å [icosahedron]", "Mg3": "1 Pd at 2.80 Å, 9 Mg at 2.91 to 3.43 Å and 2 Y at 3.51 and 3.59 Å [distorted icosahedron]", "Mg4": "1 Pd at 2.95 Å, 12 Mg at 2.99 to 3.68 Å and 1 Y at 3.51 Å", "Pd": "10 Mg (4 at 2.80, 2 at 2.84 and 4 at 2.95 Å) and 2 Y at 3.85 Å [icosahedron]"}, "lowest_mixture_of_other_formulas": [{"formula": "YMg5Pd", "space_group": "Cmcm", "share_of_atoms": 0.538, "formation_energy_eV_per_atom": -0.316, "structure_is_by_analogy": true}, {"formula": "Mg", "share_of_atoms": 0.462}], "energy_above_that_mixture_meV_per_atom": 20}, "structure": {"cell": {"a": 5.682, "b": 14.29, "c": 7.597, "beta": 110.87}, "sites": [["Y", "2a", 0, 0, 0], ["Mg", "2c", 0, 0, 0.5], ["Mg", "4e", 0.25, 0.25, 0], ["Mg", "8j", 0.0961, 0.3978, 0.2181], ["Mg", "8j", 0.1903, 0.1683, 0.359], ["Pd", "2d", 0, 0.5, 0.5]], "relaxed_in": "r²SCAN", "before_relaxation": {"source": "a calculated one from the Alexandria database", "space_group": "C2/m", "cell": {"a": 5.636, "b": 14.411, "c": 7.651, "beta": 110.44}, "sites": [["Y", "2a", 0, 0, 0], ["Mg", "2c", 0, 0, 0.5], ["Mg", "4e", 0.25, 0.25, 0], ["Mg", "8j", 0.0961, 0.3979, 0.2177], ["Mg", "8j", 0.1881, 0.1686, 0.3598], ["Pd", "2d", 0, 0.5, 0.5]]}}, "notes_on_the_results": {"notes": ["The relaxed crystal is itself among the listed phases, one from Alexandria.", "No lower state came from starting with parallel or opposed spins."]}, "run_times": {"relaxation_and_ground_state": ["The learned potential PET-MAD, first guess at the structure, which DFT may not use (13 atoms): 15 s on 4 vCPUs (AMD EPYC).", "r²SCAN single point, 3 runs (13 atoms): from 10 s (144 k-points, light settings) to 19 s (36 k-points, spin-polarised) on 4 vCPUs (AMD EPYC), summing to 43 s.", "r²SCAN single point, 8 runs: from 8 s (13 atoms, 160 k-points, light settings) to 32 s (26 atoms, 72 k-points, spin-polarised, light settings) on 16 vCPUs (AMD EPYC), summing to 2.5 min.", "r²SCAN relaxation, 2 runs (13 atoms, 4 steps): 14 s (160 k-points) and 23 s (375 k-points) on 16 vCPUs (AMD EPYC).", "r²SCAN single point with band energies (13 atoms, 192 k-points, bands at 243 k-points): 14 s on 16 vCPUs (AMD EPYC).", "Together these used 58 vCPU-minutes."]}}